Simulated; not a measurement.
{"formula": "CuTaS3", "space_group": "P2_1/m", "property": "Bader charges", "method": {"name": "r²SCAN+rVV10, with Bader's analysis of the density", "program": "our DFT code", "known_error": "In our tests on over 100 crystals, our DFT code's and VASP's mean charges of an element differed by 0.01 e in the median, and by about 0.3 e at most, in perchlorates, where our DFT code's match a calculation with all the electrons."}, "notes": ["Sites are numbered by element in the order of the structure's list, and are given only where an element's atoms differ by 0.05 e or more.", "A Bader charge is not an oxidation state: in a salt it's usually smaller, and in an alloy it also counts how the atoms share the space.", "Our own script averages the atoms' charges, and gives any maximum of the density on a bond between two like atoms of a non-metal or metalloid to those atoms.", "The values leave out spin–orbit coupling.", "The remaining notes are on the crystal's structure and ground state.", "r²SCAN+rVV10 puts Cu's and Ag's filled d levels too high, so such a compound's gap is typically 0.6 to 1.1 eV too narrow, and can close."], "caution": "The crystal's structure or ground state is in some doubt; see the notes after the results.", "structure": {"cell": {"a": 5.95, "b": 3.463, "c": 9.872, "beta": 81.16}, "sites": [["Cu", "2e", 0.1353, 0.25, 0.249], ["Ta", "2e", 0.5117, 0.25, 0.6928], ["S", "2e", 0.2744, 0.25, 0.4531], ["S", "2e", 0.7664, 0.25, 0.232], ["S", "2e", 0.6952, 0.25, 0.8771]], "relaxed_in": "r²SCAN+rVV10", "starting_structure": "a calculated one from the Alexandria database"}, "values": {"mean_charges_e": {"Cu": 0.54, "Ta": 2.08, "S": -0.87}, "charges_of_unlike_sites_e": {"S1": -0.98, "S2": -0.94, "S3": -0.71}, "mean_basin_volumes_Å3": {"Cu": 12.7, "Ta": 12.2, "S": 25.1}}, "ground_state": {"method": "r²SCAN+rVV10", "program": "our DFT code", "energy_above_hull_meV_per_atom": 59, "magnetic_order": "none"}, "notes_on_the_results": {"notes": ["The remaining notes are on the crystal's structure and ground state.", "The crystal's relaxation moved far from the starting structure.", "The crystal lies 59 meV per atom above another structure of this formula, a measured one (COD 1539850) in space group Pnma."]}, "run_times": {"this_property": ["Our DFT code, r²SCAN+rVV10 single point with Bader charges (10 atoms, 180 k-points): 30 s on 4 vCPUs (AMD EPYC)."]}}